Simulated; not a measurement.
{"formula": "Li2EuGeS4", "space_group": "I-42m", "property": "magnetic ordering temperature, exchange couplings and magnons", "method": {"name": "r²SCAN+U (U = 5.4 eV on Eu) linear response, with a classical Monte Carlo", "program": "The DFT code and UppASD 6.0.2", "known_error": "It gave 0.5 to 2.9 times the measured one, and came within a quarter for none."}, "notes": ["These values belong to the calculated collinear order, which may well not be the real one, and another order would have others.", "The spins are turned slightly, with all the electrons free to relax, and the energy is mapped on E = −Σ J e·e over pairs of unit vectors, so a positive J favours parallel spins.", "The magnons are from linear spin-wave theory without anisotropy.", "The Curie–Weiss temperature is much rougher than an ordering temperature, and can have the wrong sign where couplings compete.", "A coupling's neighbours are the number of such pairs that an atom of its first site has, on average.", "With the same couplings, quantum spins S would have mean-field and Curie–Weiss temperatures (S + 1)/S times as large as these classical ones.", "The model leaves out the spins' dipolar energy, which matters where they order at a few kelvin.", "With a U the couplings and magnons may still be too strong. Classical spins order too low, which can hide that in the temperature.", "The remaining notes are on the crystal's structure and ground state.", "r²SCAN can make the volume of a compound of divalent Eu 5% too small.", "r²SCAN puts europium's filled 4f states too high, so the real gap may be much wider than r²SCAN's.", "r²SCAN can choose the wrong magnetic order, or give one to a crystal that really has none."], "caution": "The crystal's structure or ground state is in some doubt; see the notes after the results.", "structure": {"cell": {"a": 6.539, "c": 7.691}, "sites": [["Li", "4d", 0, 0.5, 0.25], ["Eu", "2a", 0, 0, 0], ["Ge", "2b", 0, 0, 0.5], ["S", "8i", 0.1973, 0.1973, 0.336]], "relaxed_in": "r²SCAN", "starting_structure": "a measured one from the Crystallography Open Database"}, "values": {"neel_temperature_K": 4.5, "mean_field_temperature_K": 6.0, "curie_weiss_temperature_K": -6.8, "model_keeps_the_order": true, "magnon_bandwidth_meV": 0.47, "fastest_magnon_speed_km_per_s": 0.27, "slowest_magnon_speed_km_per_s": 0.21, "mean_spins_with_what_they_induce_μB": {"Eu": 7.0}, "chief_couplings": [{"pair": "Eu–Eu", "distance_Å": 6.01, "neighbours": 8, "spins": "opposed", "J_meV": -0.21}, {"pair": "Eu–Eu", "distance_Å": 9.25, "neighbours": 4, "spins": "parallel", "J_meV": -0.03}]}, "ground_state": {"method": "r²SCAN", "program": "dft", "energy_above_hull_meV_per_atom": 0, "magnetic_order": "antiferromagnetic", "kind_of_order_is_decided_in_this_method": false}, "notes_on_the_results": {"notes": ["Europium's couplings are weak, so they can be sensitive to the PAW data, to the U, and to the orbitals on which that acts, which here are orthogonalised pseudo-atomic ones.", "In this calculation it is an insulator.", "All of one atom's couplings add up to: Eu +1.55 meV. In such a sum each counts as positive where it favours this order. The model fades them out between 7 and 14 Å, and each sum is of the faded ones, though the chief couplings are given whole. In the model, parallel spins lie 1.6 meV per spin above this order, with the structure held.", "In the model this order is stable against every small turn, so no spiral, canting or other order lies lower.", "The response is on a k-mesh of 64 points, with a smearing of 0.05 eV.", "The remaining notes are on the crystal's structure and ground state.", "The magnetic order is undecided, since the lowest states are too close to rank with confidence."]}, "run_times": {"this_property": ["r²SCAN+U single point (16 atoms, 48 k-points, spin-polarised, light settings): 17 s on 4 vCPUs (AMD EPYC).", "r²SCAN+U single point with exchange couplings (16 atoms, 64 k-points, spin-polarised): 4.5 min on 8 vCPUs (Intel Xeon).", "UppASD, classical Heisenberg Monte Carlo temperature scan with the model's ground state and spin waves (2 spins and 62 couplings per cell, supercells of some thousands of spins): 90 s on 2 vCPUs (AMD EPYC).", "Together these used 40 vCPU-minutes."]}}